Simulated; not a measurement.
{"reaction": "TiCl4(NH3) → TiCl4 + NH3", "what": "Loss of NH3 from amminetetrachlorotitanium as a neutral molecule, in the gas", "ligands": {"NH3": "ammine"}, "about": "Each species is calculated as one uncharged molecule in vacuum, in its lowest form found, whatever its form in a real solid, liquid or vapour. Molecules are chosen to fill series, and some have never been made.", "series": ["Loss of NH3 from MCl4(NH3) as a neutral molecule, in the gas", "Loss of L from TiCl4L as a neutral molecule, in the gas", "Loss of NH3 from Ti(NH3)Z4 as a neutral molecule, in the gas"], "method": {"program": "The DFT code, in Gaussian basis sets, with all electrons and scalar relativity (X2C).", "structures": "Shapes, conformers and spins were searched with the learned potential OrbMol-v2. The lowest few of each spin were then relaxed in PBE0-D3(BJ), which also gave the harmonic vibrations. That used x2c-TZVPPall on C and H, and the energies' basis on other atoms.", "energies": "Single points on those structures, each with a search for lower electronic states, in x2c-TZVPPall (quadruple zeta from K on) with added diffuse functions, and with no counterpoise correction. Open shells are unrestricted, and so is a singlet where that lowers it. Each species has the spin that is lowest in ωB97M-V, which is the main method. ωB97M(2) is a double hybrid.", "CCSD(T)": "On restricted Hartree–Fock orbitals, in x2c-TZVPPall, plus MP2's change on going to x2c-QZVPPall with added diffuse functions. Hf to Hg instead have cc-pwCVTZ-PP and cc-pwCVQZ-PP, with core potentials. The valence is correlated, with any shells just under it, and the rest is frozen. It isn't extrapolated to a complete basis.", "thermal_terms": "An ideal gas at 1 bar, of rigid rotors with PBE0-D3(BJ)'s unscaled harmonic vibrations. The entropy of modes under about 100 cm⁻¹ is damped by Grimme's formula. Only one conformer counts, so entropies and free energies of floppy molecules are rough. All the methods share these terms, and the spin–orbit shift.", "charges_and_bond_orders": "Intrinsic charges and spin populations come from the DFT code's own form of intrinsic atomic orbitals, and bond orders are Wiberg–Mayer indices in similar orbitals.", "spin_orbit_coupling": "Only degenerate radicals' first-order lowering is counted, from their PBE0 orbitals, or for a free atom from the DFT code's built-in PBE atom."}, "check_against_measurements": "This reaction counts as unchecked, as the check had too few cases like it. On 25 measured binding enthalpies of neutral ligands (mostly CO on transition metals, and amines and ethers on group 13), ωB97M-V is off by a mean of 13 kJ/mol (12%), and misses the marks that were set beforehand.", "check_of_the_search": "Of 139 random reactions that were searched again, with 2.5 times the effort and other random starts, 0 of 263 species and 2 of 32 saddles came out over 4 kJ/mol lower. The largest fall in a barrier was 41 kJ/mol (13%). The reaction enthalpies moved by a mean of 0.1 kJ/mol (0.04%). That leaves out 1 whose repeat hadn't ended.", "products_less_reactants": {"enthalpy_at_298_K_kJ_per_mol": {"ωB97M-V": 65.2, "PBE0-D3(BJ)": 66.1, "r²SCAN-D4": 64.5, "ωB97M(2)": 64.6, "CCSD(T)": 65.6}, "agreement": "The 5 values agree on its sign. They span 2 kJ/mol, or 2% of ωB97M-V's.", "its_parts_kJ_per_mol": {"ωB97M-V electronic energy": 74.4, "spin–orbit shift": 0.0, "PBE0-D3(BJ) zero-point energy": -12.2, "heating to 298 K": 3.0}, "PBE0-D3(BJ)_entropy_at_298_K_J_per_mol_K": 138, "ωB97M-V_Gibbs_energy_at_1_bar_kJ_per_mol": {"298 K": 24, "500 K": -4, "700 K": -31}, "D3(BJ)_dispersion's_part_of_PBE0's_value_kJ_per_mol": 11.4}, "the_broken_bond_in_PBE0-D3(BJ)": {"ligand": "NH3", "distances_Å": {"Ti–N": 2.273}, "bond_order": 0.33, "relaxed_force_constant_N_per_m": 83, "ligand's_intrinsic_charge_e": 0.18, "ligand's_Bader_charge_e": 0.1, "electronic_energy_to_part_the_unrelaxed_fragments_kJ_per_mol": 114, "their_relaxation_afterwards_kJ_per_mol": {"the rest": -38, "the ligand": 0}}, "ceilings_on_the_rate": {"method": "A rough ceiling, as no path was searched: the equilibrium constant, times the rate at which the two products would rejoin if every collision of hard spheres 5 Å across did so, and at most kT/h. A barrier to rejoining, a change of spin or the need to line up makes the real rate lower, perhaps by powers of ten. It's the forward rate alone, in the high-pressure limit, so a small molecule at a reactor's pressure can be far slower, and a surface far faster. The rates aren't checked against measurements, and an error of 10 kJ/mol changes one 8-fold at 300 °C. The methods share their entropies, whose error can be tenfold too, and isn't in the spread.", "200 °C": {"log10_of_the_rate_per_s": {"ωB97M-V": 10.0, "PBE0-D3(BJ)": 9.9, "r²SCAN-D4": 10.1, "ωB97M(2)": 10.1, "CCSD(T)": 10.0}, "spread_across_methods_in_powers_of_ten": 0.2, "in_ωB97M-V": {"set_by": "the products' parting", "ΔH_kJ_per_mol": 64, "log10_of_the_prefactor_of_exp(−ΔH/RT)_per_s": 17.1}}, "300 °C": {"log10_of_the_rate_per_s": {"ωB97M-V": 11.2, "PBE0-D3(BJ)": 11.2, "r²SCAN-D4": 11.3, "ωB97M(2)": 11.3, "CCSD(T)": 11.2}, "spread_across_methods_in_powers_of_ten": 0.1, "in_ωB97M-V": {"set_by": "the products' parting", "ΔH_kJ_per_mol": 62, "log10_of_the_prefactor_of_exp(−ΔH/RT)_per_s": 16.9}}, "400 °C": {"log10_of_the_rate_per_s": {"ωB97M-V": 12.1, "PBE0-D3(BJ)": 12.0, "r²SCAN-D4": 12.1, "ωB97M(2)": 12.1, "CCSD(T)": 12.0}, "spread_across_methods_in_powers_of_ten": 0.1, "in_ωB97M-V": {"set_by": "the products' parting", "ΔH_kJ_per_mol": 61, "log10_of_the_prefactor_of_exp(−ΔH/RT)_per_s": 16.8}}}, "species": [{"species": "TiCl4(NH3)", "name": "amminetetrachlorotitanium", "formula": "H3Cl4NTi", "spin": "singlet", "starts_relaxed": {"by the learned potential": 32, "by DFT, until clearly higher": 2}, "in_PBE0-D3(BJ)": {"bonds_to_the_centre": [{"ligand": "Cl", "count": 1, "distances_Å": {"Ti–Cl": 2.197}, "bond_order": 1.04, "relaxed_force_constant_N_per_m": 228, "ligand's_intrinsic_charge_e": -0.32}, {"ligand": "Cl", "count": 3, "distances_Å": {"Ti–Cl": 2.211}, "bond_order": 0.97, "relaxed_force_constant_N_per_m": 200, "ligand's_intrinsic_charge_e": -0.36}, {"ligand": "NH3", "count": 1, "distances_Å": {"Ti–N": 2.273}, "bond_order": 0.33, "relaxed_force_constant_N_per_m": 83, "ligand's_intrinsic_charge_e": 0.18}], "angles_degrees": {"Cl–Ti–Cl": [98, 118], "Cl–Ti–N": [82, 180]}, "centre's_charge_e": {"intrinsic": 1.22, "Bader": 2.12}, "dipole_moment_D": 5.01, "highest_filled_level_eV": -8.76, "orbital_gap_eV": 5.42, "zero_point_energy_kJ_per_mol": 118.0, "entropy_at_298_K_J_per_mol_K": 405, "strongest_harmonic_infrared_bands_[cm⁻¹,km/mol]": [[451, 188], [459, 285], [633, 86], [1220, 168], [3623, 57]], "atoms_Å": "Ti 0.000 0.000 0.000; Cl 0.677 -2.054 0.388; Cl -2.094 -0.470 -0.528; Cl 1.408 0.475 -1.637; Cl 0.409 0.835 2.006; N -0.701 2.124 -0.403; H 0.055 2.784 -0.262; H -1.460 2.375 0.220; H -1.030 2.218 -1.357"}}, {"species": "TiCl4", "name": "titanium tetrachloride", "formula": "Cl4Ti", "spin": "singlet", "starts_relaxed": {"by the learned potential": 16, "by DFT, until clearly higher": 3}, "in_PBE0-D3(BJ)": {"bonds_to_the_centre": [{"ligand": "Cl", "count": 4, "distances_Å": {"Ti–Cl": 2.163}, "bond_order": 1.08, "relaxed_force_constant_N_per_m": 269, "ligand's_intrinsic_charge_e": -0.29}], "angles_degrees": {"Cl–Ti–Cl": [109]}, "centre's_charge_e": {"intrinsic": 1.18, "Bader": 2.06}, "dipole_moment_D": 0.0, "highest_filled_level_eV": -9.63, "orbital_gap_eV": 5.93, "zero_point_energy_kJ_per_mol": 15.2, "entropy_at_298_K_J_per_mol_K": 351, "strongest_harmonic_infrared_bands_[cm⁻¹,km/mol]": [[509, 438]], "atoms_Å": "Ti 0.000 0.000 0.000; Cl 1.561 -1.172 -0.932; Cl 0.659 2.050 0.199; Cl -0.437 -0.809 1.957; Cl -1.782 -0.070 -1.223"}}, {"species": "NH3", "name": "ammonia", "formula": "H3N", "smiles": "N", "spin": "singlet"}], "run_times": ["search over shapes, conformers and spins, with the learned potential OrbMol-v2, 3 runs (4 to 9 atoms): 11 to 48 s each on 4 vCPUs (AMD EPYC).", "PBE0-D3(BJ) relaxations and vibrations, in the DFT code, 3 runs (4 to 9 atoms): 7 to 204 s each on 4 vCPUs (AMD EPYC).", "single points in four functionals, with PBE0's charges and bond orders, in the DFT code, 3 runs (4 to 9 atoms): 15 to 101 s each on 4 vCPUs (AMD EPYC).", "CCSD(T) in a triple-zeta basis, and MP2 in a quadruple-zeta one, in the DFT code (9 atoms): 85 s on 16 vCPUs (AMD EPYC).", "CCSD(T) in a triple-zeta basis, and MP2 in a quadruple-zeta one, in the DFT code (5 atoms): 25 s on 8 vCPUs (AMD EPYC).", "CCSD(T) in a triple-zeta basis, and MP2 in a quadruple-zeta one, in the DFT code (4 atoms): 3 s on 4 vCPUs (AMD EPYC).", "PBE0-D3(BJ) single points of the two unrelaxed fragments, in the DFT code (5 atoms): 7 s on 4 vCPUs (AMD EPYC)."]}